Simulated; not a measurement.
{"formula": "C15H24CrN3", "space_group": "R3", "property": "band gap and magnetic moments under pressure", "method": {"name": "r²SCAN+rVV10, from cells of slightly less and more volume with the shape and atoms relaxed, at 0 K", "program": "dft", "known_error": "In our tests of r²SCAN on nine mostly stiff crystals without moments, the gap's dE/d ln V was on average 1.0 eV from the measured one and its dE/dP 7 meV per GPa, though a soft crystal's error per GPa can be many times that, and those tests say nothing of a magnet's slopes."}, "notes": ["Its molecules, chains or layers are only weakly bound to one another, so the modulus, and any slope per GPa, is rough.", "The remaining notes are on the crystal's structure and ground state.", "Without a U, the gap in r²SCAN+rVV10 of a compound with moments on an open d shell can be several times too narrow.", "r²SCAN+rVV10 can choose the wrong magnetic order, or give one to a crystal that really has none."], "caution": "Some of these results are doubtful; see the notes after them.", "values": {"gap_slope_with_pressure_meV_per_GPa": -23.7, "gap_slope_with_log_volume_eV": 0.28, "least_direct_gap_slope_with_log_volume_eV": -0.41, "log_moment_slope_with_log_volume": 0.02, "hydrostatic_bulk_modulus_GPa": 11.7}, "structure": {"cell": {"a": 13.408, "c": 7.108}, "sites": [["N", "9b", 0.0078, 0.1246, 0], ["H", "9b", 0.0211, 0.2887, 1.0076], ["H", "9b", 0.0221, 0.7358, 0.4858], ["H", "9b", 0.0412, 0.8149, 0.9706], ["H", "9b", 0.0508, 0.2459, 0.7857], ["H", "9b", 0.0984, 0.8652, 0.199], ["H", "9b", 0.1017, 0.0423, 0.2777], ["H", "9b", 0.1497, 0.39, 0.5321], ["H", "9b", 0.2133, 0.7864, 0.8506], ["Cr", "3a", 0, 0, 0.7973], ["C", "9b", 0.0022, 0.8734, 0.6457], ["C", "9b", 0.0113, 0.7981, 0.5633], ["C", "9b", 0.0505, 0.875, 0.0821], ["C", "9b", 0.1164, 0.4456, 0.576], ["C", "9b", 0.1486, 0.0821, 0.1486]], "relaxed_in": "r²SCAN+rVV10", "starting_structure": "a measured one from the Crystallography Open Database"}, "ground_state": {"method": "r²SCAN+rVV10", "program": "dft", "energy_above_hull_meV_per_atom": 296, "band_gap_eV": 3.11, "magnetic_order": "ferromagnetic", "kind_of_order_is_decided_in_this_method": false}, "notes_on_the_results": {"notes": ["With 2% less and more volume (steps of 0.02 in ln V), and the shape and atoms relaxed, in the same magnetic order, the pressure changes by +0.26 and −0.21 GPa, which is a bulk modulus of 11.7 GPa. Each 1% of volume changes a by 0.37% and c by 0.25%.", "The r²SCAN+rVV10 gap changes by −6 meV when squeezed and by +5 meV when stretched, so dE/d ln V is 0.28 eV and dE/dP is −23.7 meV per GPa.", "The least direct gap changes by +9 meV when squeezed and by −7 meV when stretched, so its dE/d ln V is −0.41 eV and its dE/dP is 34.8 meV per GPa.", "The integral of the spin density's size, which is 0.09 μB per atom, changes by −0.04% when squeezed and by +0.04% when stretched, so d ln m/d ln V is 0.02. The net moment doesn't change.", "A slope of under 1 eV in the volume is within the method's error, so even its sign is unsure.", "The remaining notes are on the crystal's structure and ground state.", "Its volume ends 6% smaller than in the measured structure from which it began. The calculation leaves out thermal and zero-point expansion.", "The magnetic order is undecided, since the lowest states are too close to rank with confidence. The spins lie 7.1 Å or more apart and hardly couple, so they would be paramagnetic at all but the lowest temperatures.", "The gap depends on the order: in r²SCAN+rVV10 and on the same k-points, another state, with opposed spins and no net moment, has a gap that is 0.06 eV wider."]}, "run_times": {"this_property": ["r²SCAN+rVV10 relaxation in a fixed cell, 5 runs (43 atoms, 108 k-points, spin-polarised): from 17 s (1 step) to 87 s (6 steps) on 16 vCPUs, summing to 5.0 min.", "r²SCAN+rVV10 single point with band energies, 3 runs (43 atoms, 108 k-points, bands at 19 k-points, spin-polarised): 29 to 37 s each on 16 vCPUs (Intel Xeon), summing to 99 s.", "Together these used 1.8 vCPU-hours."]}}